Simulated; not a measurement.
{"formula": "Al8SbAs7", "space_group": "F-43m", "property": "point defect", "of": {"defect": "O on Sb's site"}, "method": {"name": "HSE06 supercell at one k-point, with the atoms relaxed from where r²SCAN left them after a search in PBEsol, and corrected for its size, with r²SCAN's changes of energy in a larger supercell of 128 atoms", "program": "VASP 6.6.1, with our DFT code for the band gap and the permittivities, and pydefect 0.10.1 for the correction", "known_error": "Twenty donors' levels were 0.13 eV from measured ones on average, but the eight deeper than 0.1 eV were 0.3 off and the worst 1.2; those tests had no larger supercell and no relaxation in the hybrid."}, "notes": ["Charges from +1 to −1 were calculated, in a supercell of 64 atoms whose images lie 11.5 Å apart. There, at one mean-value k-point, away from Γ, VASP relaxed nine defect structures with PBEsol, and then, with r²SCAN, the best at each charge that the defect held. A relaxation stops, often at its first step in the second functional, once it is predicted to gain under 4 meV more in the first or 8 meV in the second, and that gain is counted. One that runs out of steps may have up to 50 meV left. The size correction (after Kumagai and Oba) uses a static permittivity of 10.5.", "Only the nearest neighbours are listed, so longer bonds may be left out.", "The remaining notes are on the crystal's structure and ground state.", "The gap in r²SCAN is typically 20 to 30% too narrow, by our tests.", "With spin–orbit coupling a gap in r²SCAN is usually too narrow, so it needn't be nearer the real one than the gap without."], "caution": "Some of these results are doubtful; see the notes after them.", "structure": {"cell": {"a": 11.485}, "sites": [["Al", "16e", 0.13, 0.13, 0.13], ["Al", "16e", 0.6246, 0.6246, 0.6246], ["Sb", "4a", 0, 0, 0], ["As", "4b", 0.5, 0.5, 0.5], ["As", "24g", 0.5004, 0.25, 0.25]], "relaxed_in": "r²SCAN", "starting_structure": "an ordered model of a disordered alloy, made by putting other elements into a structure from the Materials Project or the Crystallography Open Database and relaxing it with the learned potential PET-OMat"}, "values": {"host_band_gap_eV": 1.69, "stable_charges": [1, 0, -1], "transition_levels": [{"charges": "+1/0", "above_valence_band_eV": 1.19, "below_conduction_band_eV": 0.5}, {"charges": "0/-1", "above_valence_band_eV": 1.32, "below_conduction_band_eV": 0.37}], "capture_of_a_carrier": {"charge_before": 0, "captures": "hole", "zero_phonon_line_eV": 1.19, "relaxation_energy_eV": 0.47, "mean_phonon_energy_meV": 33, "huang_rhys_factor": 14.6, "classical_barrier_to_nonradiative_capture_eV": 0.27, "emission_peak_if_radiative_eV": 0.72, "emission_width_at_300_K_eV": 0.39}}, "ground_state": {"method": "r²SCAN", "program": "our DFT code", "energy_above_hull_meV_per_atom": 20, "magnetic_order": "none"}, "notes_on_the_results": {"notes": ["VASP then relaxed the perfect cell and four of the defect's structures in HSE06, on the same lattice. The perfect cell's atoms moved by up to 0.01 Å, which gained 0.01 eV, and the defect's structures were given the same moves beforehand. The valence-band top is the perfect cell's highest level, moved by r²SCAN's step from its k-point to the true top. The gap of 1.69 eV is HSE06's by our DFT code on r²SCAN's structure, plus the 0.04 eV by which relaxing widened it at the cell's k-point. These values leave out spin–orbit coupling, which narrows the ground state's gap by 0.12 eV.", "With r²SCAN, VASP also relaxed the states that are stable or nearly so in a larger supercell, of 128 atoms whose images lie 16.2 Å apart, and corrected them likewise. That changed their energies by +0.09 eV at +1, −0.08 eV at 0 and −0.12 eV at −1. HSE06 wasn't run in that cell, and its energies at those charges are given the same changes. A still larger cell might move a level by up to as much again, either way.", "As the Fermi level rises through the gap, the defect's charge goes from +1 to 0, then −1. (+1/0) lies 1.19 eV above the valence-band top and 0.50 eV below the conduction-band bottom. (0/−1) lies 1.32 eV above the valence-band top and 0.37 eV below the conduction-band bottom.", "Counting from the valence-band top, the study from r²SCAN's energies, in HSE06's gap of 1.65 eV on r²SCAN's structure, has (+1/0) at 1.07 eV; (0/−1) unsettled at 1.36 eV. That study's energy at a charge of 0 isn't plain r²SCAN's, whose self-interaction tends to spread a carrier. The trapped electron's energy is taken from its orbital, as calculated in the same structure without that carrier. Not all of that study's levels are settled.", "At a charge of +1, it has 3 Al at 1.93 Å, where Sb had 4 Al at 2.58 Å, and lies 0.6 Å off the site. At a charge of 0, with one unpaired electron and 40% of the atoms' spin on one Al, it has 3 Al at 1.91 Å, where Sb had 4 Al at 2.58 Å, and lies 0.7 Å off the site. At a charge of −1, it has 3 Al at 1.84 to 1.98 Å, where Sb had 4 Al at 2.58 Å, and lies 0.9 Å off the site, and one Al atom has moved 1.1 Å towards the defect's site.", "The defect's own relaxation in HSE06 gained 0.01 eV at +1, 0.01 eV at 0 and 0.01 eV at −1. With self-interaction taken out, the study in r²SCAN traps an electron 0.59 eV from the conduction-band bottom, at a charge of 0. Methods can differ by half an eV or more on such a carrier, even on one structure.", "At a charge of 0 the defect can capture a hole from the valence-band top, which frees 1.19 eV. The atoms then move, by 2.9 amu^½ Å in mass-weighted distance, and give 0.47 eV to phonons, so the emission peaks at 0.72 eV. Of that relaxation, 0.03 eV is the correction for the cell's size, mostly for the ions' polarisation beyond it. The motion and its forces are only those within the cell. By the forces that set off that motion, the phonons' mean energy is 33 meV, and so the Huang–Rhys factor is 15. That makes the band 0.29 eV wide at half its height in the cold, and 0.39 eV at 300 K. The two states' parabolas cross 0.27 eV up, which is the classical barrier to capture without light. Any error in HSE06's gap passes into these energies. Stiff modes rule the phonons' mean energy, so the Huang–Rhys factor is a lower bound. In our one test, HSE06 put the emission of C in GaN 0.6 eV too low.", "The charge 0 is stable by only 0.07 eV, which is within this method's error, so it may not be stable at all."]}, "run_times": {"this_property": ["Our DFT code, r²SCAN single point (16 atoms, 3×3×3 k-mesh): 7 s on 4 vCPUs (AMD EPYC).", "Our DFT code, HSE06 single point (16 atoms, 4×4×4 k-mesh): 30 s on 16 vCPUs (AMD EPYC).", "Our DFT code, r²SCAN single point with band energies (16 atoms, 4×4×4 k-mesh, bands at 4 k-points): 11 s on 4 vCPUs (AMD EPYC).", "Our DFT code, r²SCAN DFPT Γ-point phonons, permittivity and Born charges with their ground state (16 atoms, 4×4×4 k-mesh, 4×4×4 k-mesh for the density and further k-points of its own for the field's response): 36 s on 16 vCPUs (AMD EPYC).", "pydefect, finite-size charge corrections, 18 runs: 2 to 3 s each on 4 vCPUs, summing to 39 s.", "Its runs, timed or not, include those on the perfect crystal, and the semilocal search for the defect's structures."]}}